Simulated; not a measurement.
{"formula": "SmBiW2O9", "space_group": "Pnma", "property": "an insulator's quasiparticle gap, as photoemission measures it", "method": {"name": "G₀W₀, starting from the crystal as relaxed in r²SCAN", "program": "dft", "settings": {"start": "r²SCAN"}, "as_run": ["G₀W₀ from r²SCAN, by the DFT code, on the structure that r²SCAN relaxed in the DFT code, with the screening's full dependence on frequency and without spin–orbit coupling or phonons."], "by_quantity": ["band gap, least direct gap: G₀W₀ from r²SCAN"], "in_general": "One step of many-body perturbation theory corrects a starting functional's band edges for screened exchange and correlation. Excitons, phonons and spin–orbit coupling, which usually lower absorption edges, are left out. Started from r²SCAN it averaged 0.1 eV above 24 simple solids' measured gaps, and started from HSE06 0.3, scattering by 0.2. From r²SCAN, shallow filled d levels left gaps too narrow, by 1.4 eV in CuCl and 0.5 in ZnO, probably partly because our basis is incomplete. The DFT code calculates the quasiparticle levels. Our own scripts extrapolate them in plane waves and k-points, interpolate the corrections onto the crystal's denser bands, and for heavy atoms may estimate spin–orbit coupling from its effect in r²SCAN.", "caveats": ["Our PAW files hold the 4f electrons of Sm in the core, as those of a trivalent ion, so its 4f moments and levels are left out unless a method treats that shell by name."]}, "notes": ["G₀W₀ from r²SCAN, by the DFT code, on the structure that r²SCAN relaxed in the DFT code, with the screening's full dependence on frequency and without spin–orbit coupling or phonons."], "caution": "Some of these results are doubtful; see the notes after them.", "values": {"band_gap_by_G₀W₀_from_r²SCAN_in_eV": 4.77, "least_direct_gap_by_G₀W₀_from_r²SCAN_in_eV": 4.88, "excess_of_the_least_direct_gap_over_the_band_gap_by_G₀W₀_from_r²SCAN_in_eV": 0.11}, "structure": {"cell": {"a": 32.444, "b": 5.67, "c": 4.005}, "sites": [["Sm", "4c", 0.167, 0.25, 0.2313], ["Bi", "4c", 0.0273, 0.25, 0.8032], ["W", "4c", 0.2938, 0.25, 0.2962], ["W", "4c", 0.422, 0.25, 0.7955], ["O", "4c", 0.24, 0.25, 0.2226], ["O", "4c", 0.2978, 0.25, 0.7402], ["O", "4c", 0.4277, 0.25, 0.2397], ["O", "8d", 0.0284, 0.5228, 0.2332], ["O", "8d", 0.1114, 0.5041, 0.2325], ["O", "8d", 0.1789, 0.0237, 0.7271]], "relaxed_in": "r²SCAN", "starting_structure": "a measured one from the Crystallography Open Database"}, "notes_on_the_results": {"notes": ["Band gap by G₀W₀: 4.77 eV, indirect, from a point near k = (0.35, 0.35, 0.5) to a point near k = (0, 0, 0.39). The least direct gap is 4.88 eV, at a point near k = (0, 0, 0.44). In r²SCAN the conduction-band bottom lies elsewhere, at Γ. G₀W₀ puts the band there 0.33 eV above its own bottom. Here k is in the reciprocal axes of the conventional cell.", "In r²SCAN, G₀W₀'s two edge states lie 3.56 eV apart. With bare exact exchange in place of r²SCAN's exchange and correlation they would lie 12.3 eV apart, so screening takes back 7.5 eV. The quasiparticles' weights Z are 0.76 at the top and 0.82 at the bottom.", "Convergence: 12 k-points, with the screening and the empty bands cut off at 100 eV, give an unconverged 4.47 eV. Extrapolating the mesh, from 6 and 12 points, changes that by +0.04 eV. Extrapolating the basis, by runs with harder PAW files and cutoffs of up to 260 eV on a coarser mesh, and by a remainder that is fitted to higher cutoffs in small cells, changes it by +0.26 eV. An edge lies between the mesh's points, where the correction is interpolated. The numerical error is about ±0.13 eV, mostly from interpolating between the mesh's k-points.", "The 4f electrons of Sm are held in the core, so this is the gap between the other bands, and any 4f level inside it is missed. There is no harder PAW file with that core, so every run has the usual one for Sm. Spin–orbit coupling on Bi and W can narrow the gap by tenths of an eV or more where their p or d states form a band edge, above all a degenerate one, and any change that the coupling has been found to make in this crystal's gap by another method is a guide to how much."], "on_the_method": {"caveats": ["An edge lies between the mesh's points, where the correction is interpolated. The numerical error is about ±0.13 eV, mostly from interpolating between the mesh's k-points."], "uncertainty_of_the_calculation": {"band gap": "0.13 eV"}}}, "run_times": {"this_calculation": ["G₀W₀@r²SCAN quasiparticle energies with their ground state, 3 runs (52 atoms): from 36 s (2 k-points, 1,889 bands, 100 eV screening cutoff) to 6.0 min (6 k-points, 1,889 bands, 100 eV screening cutoff) on 16 vCPUs, summing to 7.5 min.", "G₀W₀@r²SCAN quasiparticle energies with their ground state, 3 runs (52 atoms): from 2.6 min (2 k-points, 3,834 bands, 165 eV screening cutoff) to 14 min (2 k-points, 7,302 bands, 260 eV screening cutoff) on 60 vCPUs (AMD EPYC), summing to 19 min.", "r²SCAN single point with band energies (52 atoms, 20 k-points, bands at 6 k-points): 12 s on 16 vCPUs (AMD EPYC).", "Together these used 21 vCPU-hours."]}}